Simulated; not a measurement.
{"fragment": "HCN", "formula": "CHN", "covered_by": "Al(CH3)*, 7 in the cell, or 7.5 a nm²", "face": "NiAl(110)", "about": "Part of a network of reactions for the thermal atomic layer deposition of NiAl on itself. The slab was cut from the crystal at rev-vdW-DF2's lattice (a = 2.881 Å), and is 6.2 Å thick, with its lowest 50% of atoms held and Al and Ni outermost. In rev-vdW-DF2 it had the lowest surface energy of 8 endings of 5 low-index faces that aren't polar, each in its smallest cell, at chemical potentials midway between those of the film's equilibria with its two neighbouring solids. In rev-vdW-DF2's tests of this slab with Cl, CO and an adatom, a finer k-mesh than the energies' moved an energy of adsorption by up to 0.02 eV (1.2%), a wider cell (where the site was the same) by 0.01 eV (1.1%), and more held layers by 0.04 eV (2.9%), where the percentages are of those energies' mean size.", "method": "Plane-wave PAW DFT in our DFT code. rev-vdW-DF2 made the structures and vibrations, from starts that learned potentials proposed, and r²SCAN+rVV10, optB88-vdW and RPBE are single points on those structures. optB88-vdW is close kin to rev-vdW-DF2, so their agreement shows little. RPBE has no dispersion, so it binds large fragments too weakly, to the slab and to each other. A star marks what is adsorbed. Energies are electronic, with no zero-point energy unless they say so. PET-MAD ran with D3 dispersion. The slab is Al32Ni32, with its lowest 32 atoms held, in a cell of 0.94 nm² by 25 Å, with a dipole correction. Its k-mesh is 2×2 shifted for structures and 3×3 for energies, which are extrapolated from a Gaussian smearing of 0.2 eV. Each energy had a search for lower electronic states. rev-vdW-DF2's also tested for a magnet, and the other methods have spin only where it found one. In a bond or a structure the slab's atoms are marked (s) and the layer's (l), and z is from the slab's highest atom under the layer alone. Atoms count as bonded within 1.22 times the sum of their covalent radii plus 0.1 Å, and hollows of different stacking aren't told apart. Wavenumbers are with the slab held still, so by the reduced mass the stretch of a bond to one of its atoms is too low, by up to about half where that atom is much the lighter. The layer is held still too, so the stretch of a heavy atom's bond to one of its light atoms can be several times too low. The layer's copies are spectators, and whatever the equation names is added to them. Every structure has that same count, which stay whole on the slab but are arranged anew, and its energy is taken against the layer alone, as its own search arranged it, which needn't be the lowest way. What is added can squeeze the spectators into the rest of a small cell, which can cost more than on a wide face at this coverage. Only a metal atom that is added, bare or in a complex, may bond to spectators, and not if one of its ligands is their like. Any other bond to one counts as another species, and so as another step. Whether such a layer would form, or last at a process's temperature, isn't tested here.", "the_layer_alone_in_rev-vdW-DF2": {"copies_by_their_bonds": {"Al to 2 Al and 2 Ni": 7}, "contacts_of_bonding_length_between_copies": {"Al–Al": 6}}, "known_errors": ["Against 9 binding energies of H, O and small molecules on Ru, Rh and Ir, derived from measurements, the mean absolute error was 0.33 eV (29% of the mean size) in rev-vdW-DF2, 0.49 (43%) in r²SCAN+rVV10, 0.33 (29%) in optB88-vdW and 0.29 (25%) in RPBE. In rev-vdW-DF2, all of them were too strong. RPBE's error is mostly that of NH₃ and two alkanes, which it binds too weakly or not at all. In rev-vdW-DF2, 7 differences between them of over 0.2 eV (0.61 on average) were 25% off, and 100% had the right sign. So rev-vdW-DF2 missed our pass mark (0.2 eV and 25%, with differences under 50% off and 85% right in sign). Trends between faces are barely tested. No measured case had a halogen, a precursor or a large ligand, or was on Mo or a compound.", "That check is of clean faces. Among spectators only two values were checked, water's binding among O on Ru and CO's barrier to burning among O on Rh (with 0.44 of a layer, against the measured 0.5), and the mean absolute error was 0.18 eV (20% of the mean size) in rev-vdW-DF2, 0.33 (37%) in r²SCAN+rVV10, 0.18 (21%) in optB88-vdW and 0.27 (30%) in RPBE. These are too few for a pass.", "A lower arrangement may exist. A fragment that is no step's reactant has seldom had such a start.", "Of 161 random states and tops on covered faces, a search twice as long from another seed found one lower by over 0.1 eV for 29 (18%), by 1.12 eV at most, and only a higher one for 25. It found one for 1 of the 2 that had none.", "In 14 random cases with no spin in the narrower cells, VASP's r²SCAN+rVV10 gave the saddles' heights over their two ends within 0.008 eV of this program's on average (1.0% of their mean size), and 0.04 eV at worst."], "search": "The learned potential PET-MAD relaxed 56 starts, and then 32 changes to the lowest. Some were set aside, as it bonded to a spectator (40 starts). Another learned potential relaxed the lowest again. DFT relaxed 3 of the proposed structures.", "reaction": "HCN(g) → HCN*", "its_energy_eV": {"covered": {"rev-vdW-DF2": -0.46, "r²SCAN+rVV10": -0.64, "optB88-vdW": -0.42, "RPBE": 0.56, "range": "1.20 eV, 231% of their mean size (0.22 eV without RPBE)", "signs": "differ, but only by RPBE's"}, "clean": {"rev-vdW-DF2": -1.23, "r²SCAN+rVV10": -1.52, "optB88-vdW": -1.16, "RPBE": -0.42}}, "rise_from_the_clean_face_eV": {"rev-vdW-DF2": 0.76, "r²SCAN+rVV10": 0.88, "optB88-vdW": 0.74, "RPBE": 0.97, "range": "0.23 eV, 27% of their mean size (0.14 eV without RPBE)", "signs": "agree"}, "in_rev-vdW-DF2": {"bonded": "C to 1 Al and 2 Ni; N to 1 Al and 2 Ni", "bonded_on_the_clean_face": "C to 1 Al and 2 Ni; N to 1 Al and 2 Ni", "bonds_to_the_slab_Å": {"C1–Al(s)": [2.07], "C1–Ni(s)": [2.1, 2.11], "N3–Al(s)": [1.86], "N3–Ni(s)": [2.11, 2.11]}, "own_bonds_Å": {"C1–H2": 1.11, "C1–N3": 1.34}, "bader_charge_e": -1.66, "bader_charges_e": {"C1": -0.23, "H2": 0.02, "N3": -1.44}, "work_function_eV": {"the_layer_alone": 4.16, "with_it": 4.07}, "wavenumbers_cm-1": "229 252 290 428 462 821 1146 1243 2790", "to_the_nearest_spectators_Å": ["C1–Al(l) 3.05", "C1–Al(l) 3.06", "N3–Al(l) 3.08"], "structure_Å": "C1 0.00 0.00 1.27; H2 -0.32 0.22 2.31; N3 1.09 -0.77 1.12; Al(s) -1.24 0.88 -0.13; Ni(s) 1.33 0.97 -0.05; Ni(s) -0.47 -1.57 -0.05; Al(s) 2.12 -1.50 -0.24; Al(l) -1.21 -2.74 1.87; Al(l) 2.17 2.07 1.87; Al(l) 3.53 -2.50 1.87"}, "doubts": ["Some of these results are doubtful; see the notes after them."], "notes_on_the_results": {"doubts": ["In rev-vdW-DF2 1 of 3 starts of HCN* didn't stay as they were. The lowest of those bonded to a spectator, or changed or pushed off one, 0.83 eV below the given state, which may be short-lived."]}, "run_times": ["a search for a fragment's layers with the learned potential PET-MAD (119 atoms): 1,716 s on 16 vCPUs (AMD EPYC).", "anneals by molecular dynamics, and relaxations with a learned potential, and not DFT (99 atoms): 144 s on one shared H100.", "relaxations with a learned potential, and not DFT, 2 runs (99 to 102 atoms): 2 s each on one shared H100.", "rev-vdW-DF2 relaxation of a slab in our DFT code, 7 runs (99 to 102 atoms): 70 to 239 s each on 16 vCPUs (AMD EPYC, Intel Xeon).", "rev-vdW-DF2 single point on a slab in our DFT code, with a search for lower electronic states, 3 runs (99 to 102 atoms): 36 to 393 s each on 16 vCPUs (AMD EPYC, Intel Xeon).", "a search for a fragment's poses with the learned potential PET-MAD (67 atoms): 108 s on 16 vCPUs (AMD EPYC).", "a search for a fragment's poses among spectators with the learned potential PET-MAD (102 atoms): 569 s on 16 vCPUs (Intel Xeon).", "r²SCAN+rVV10 single point on a slab in our DFT code, with a search for lower electronic states, 2 runs (99 to 102 atoms): 129 to 229 s each on 16 vCPUs (AMD EPYC).", "optB88-vdW single point on a slab in our DFT code, with a search for lower electronic states, 2 runs (99 to 102 atoms): 33 to 35 s each on 16 vCPUs (AMD EPYC).", "RPBE single point on a slab in our DFT code, with a search for lower electronic states, 2 runs (99 to 102 atoms): 22 to 27 s each on 16 vCPUs (AMD EPYC).", "rev-vdW-DF2 force constants of an adsorbate by finite differences in our DFT code (102 atoms): 201 s on 16 vCPUs (AMD EPYC)."]}